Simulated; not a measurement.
{"formula": "SrZn4", "space_group": "I4/mmm", "property": "Bader charges", "method": {"name": "r²SCAN, with Bader's analysis of the density", "program": "our DFT code", "known_error": "In our tests on over 100 crystals, our DFT code's and VASP's mean charges of an element differed by 0.01 e in the median, and by about 0.3 e at most, in perchlorates, where our DFT code's match a calculation with all the electrons."}, "notes": ["Sites are numbered by element in the order of the structure's list, and are given only where an element's atoms differ by 0.05 e or more.", "A Bader charge is not an oxidation state: in a salt it's usually smaller, and in an alloy it also counts how the atoms share the space.", "Our own script averages the atoms' charges, and gives any maximum of the density on a bond between two like atoms of a non-metal or metalloid to those atoms.", "Electrons between the atoms, as in an electride, count as an atom's unless the density has a maximum there."], "values": {"mean_charges_e": {"Sr": 1.38, "Zn": -0.34}, "charges_of_unlike_sites_e": {"Zn1": -0.26, "Zn2": -0.43}, "mean_basin_volumes_Å3": {"Sr": 19.3, "Zn": 20.2}}, "structure": {"cell": {"a": 4.36, "c": 10.539}, "sites": [["Sr", "2a", 0, 0, 0], ["Zn", "4d", 0, 0.5, 0.25], ["Zn", "4e", 0, 0, 0.3769]], "relaxed_in": "r²SCAN", "starting_structure": "a calculated one from the Open Quantum Materials Database"}, "ground_state": {"method": "r²SCAN", "program": "our DFT code", "energy_above_hull_meV_per_atom": 18, "magnetic_order": "none"}, "run_times": {"this_property": ["Our DFT code, r²SCAN single point with Bader charges (5 atoms, 864 k-points): 13 s on 4 vCPUs (AMD EPYC)."]}}